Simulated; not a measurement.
{"formula": "Cu2ZnSnTe2Se2", "space_group": "C2", "property": "lattice thermal conductivity", "of": {"temperature_K": 300}, "method": {"name": "the phonons' Boltzmann equation with three-phonon, four-phonon and isotope scattering but none by electrons, and wave-like tunnelling between branches, on forces from r²SCAN+rVV10", "program": "The DFT code, phono3py 4.13 and FourPhonon 1.3, with our own scripts for the force constants", "known_error": "In our test of r²SCAN near 300 K on 44 crystals that are bonded in three dimensions, it lay typically 13% above single crystals' measured values and 50% above polycrystals', and one in ten was off by a factor of 2. None of those was a metal or a magnet, or held hydrogen."}, "notes": ["Te and Se are ordered here on sites with like surroundings, over which a real sample may mix them at random. The conductivity is the ordered model's. Scattering by disorder is left out, so the disordered alloy's may be several times lower, above all where it mixes unlike masses.", "The conductivity is a mean over directions, for the perfect lattice as it is at 0 K, whether or not that survives to this temperature.", "The force constants were fitted to the forces in 178 randomly displaced supercells, without the long-range forces of Born charges, which need a gap.", "The strongest bonds set the cubic forces' share, which says little of a loosely held atom.", "The carriers' medians are weighted by the heat that each mode carries, and that of the free path needn't be the product of the other two. These medians follow whichever modes still carry the heat, so more scattering can raise them.", "Branches are counted from the lowest at each wavevector.", "The phonons' mesh has 1,210 wavevectors, and a listed mode's share of the heat is that of all its equivalent wavevectors together. The modes nearest Γ also stand for the longer waves that the mesh misses, so their shares, and those of the lowest frequencies, depend on the mesh.", "Tunnelling between branches is in the conductivity, and is left out of the shares of the heat and of the medians.", "The heat capacity and the diffusivity too are the vibrations' alone.", "The supercells' electrons are smeared by 0.2 eV, which weakens any anomaly that comes from the Fermi surface.", "Wavevectors q are in the reciprocal axes of the conventional cell.", "The values leave out spin–orbit coupling.", "The remaining notes are on the crystal's structure and ground state.", "r²SCAN+rVV10 puts Cu's and Ag's filled d levels too high, so such a compound's gap is typically 0.6 to 1.1 eV too narrow, and can close."], "structure": {"cell": {"a": 13.128, "b": 5.882, "c": 5.869, "beta": 116.36}, "sites": [["Cu", "4c", 0.25, 0, 0.2766], ["Zn", "2a", 0, 0.5186, 0], ["Sn", "2b", 0, 0.9775, 0.5], ["Te", "4c", 0.1383, 0.2591, 0.8968], ["Se", "4c", 0.1333, 0.7389, 0.3715]], "relaxed_in": "r²SCAN+rVV10", "starting_structure": "a calculated one from the Open Quantum Materials Database"}, "values": {"conductivity_W_per_m_K": 6.9, "conductivity_by_axis_W_per_m_K": {"a": 6.8, "b": 7.1, "c": 7.2}, "principal_conductivities_W_per_m_K": [6.5, 7.1, 7.2], "isotopically_pure_conductivity_W_per_m_K": 7.0, "conductivity_in_100_nm_grains_W_per_m_K": 3.3, "conductivity_by_axis_within_one_100_nm_grain_W_per_m_K": {"a": 3.0, "b": 3.5, "c": 3.5}, "frequency_below_which_heat_is_carried_in_100_nm_grains_cm-1": {"50%": 45, "90%": 92}, "percent_of_heat_by_the_lowest_three_branches_in_100_nm_grains": 63, "lattice_thermal_diffusivity_mm2_per_s": 4.4, "isochoric_heat_capacity_MJ_per_m3_K": 1.57, "heat_carriers": {"median_free_path_nm": 130, "median_speed_km_per_s": 2.1, "median_lifetime_ps": 57, "percent_of_heat_capacity_that_carries_half_the_heat": 0.66}, "frequency_below_which_heat_is_carried_cm-1": {"50%": 32, "90%": 72}, "percent_of_heat_by_frequency_cm-1": {"0 to 20": 23, "20 to 30": 21, "30 to 40": 20, "40 to 50": 15, "50 to 60": 5, "60 to 70": 5, "70 to 80": 3, "80 to 90": 2, "90 to 100": 2, "over 100": 3}, "percent_of_heat_by_branch": {"1": 30, "2": 26, "3": 25, "4": 2, "5": 2, "6": 3, "7 to 24": 13}, "modes_that_carry_the_most_heat": [{"branch": 3, "at": "q = (0, 1/11, 0)", "equivalent_wavevectors": 2, "frequency_cm-1": 19, "speed_km_per_s": 3.6, "lifetime_ps": 210, "percent_of_heat": 2.5}, {"branch": 3, "at": "q = (1/5, 0, −1/11)", "equivalent_wavevectors": 2, "frequency_cm-1": 24, "speed_km_per_s": 3.9, "lifetime_ps": 180, "percent_of_heat": 2.5}, {"branch": 3, "at": "q = (1/5, 0, 0)", "equivalent_wavevectors": 2, "frequency_cm-1": 21, "speed_km_per_s": 3.7, "lifetime_ps": 200, "percent_of_heat": 2.4}, {"branch": 3, "at": "q = (0, 0, 1/11)", "equivalent_wavevectors": 2, "frequency_cm-1": 23, "speed_km_per_s": 3.9, "lifetime_ps": 160, "percent_of_heat": 2.2}, {"branch": 3, "at": "q = (1/5, 1/11, −1/11)", "equivalent_wavevectors": 4, "frequency_cm-1": 33, "speed_km_per_s": 4.0, "lifetime_ps": 86, "percent_of_heat": 2.2}, {"branch": 3, "at": "q = (1/5, 1/11, 0)", "equivalent_wavevectors": 4, "frequency_cm-1": 31, "speed_km_per_s": 3.9, "lifetime_ps": 85, "percent_of_heat": 1.9}, {"branch": 1, "at": "q = (0, 0, 1/11)", "equivalent_wavevectors": 2, "frequency_cm-1": 10, "speed_km_per_s": 2.2, "lifetime_ps": 370, "percent_of_heat": 1.7}, {"branch": 1, "at": "q = (1/5, 0, −1/11)", "equivalent_wavevectors": 2, "frequency_cm-1": 10, "speed_km_per_s": 2.1, "lifetime_ps": 400, "percent_of_heat": 1.7}], "heat_capacity_weighted_anharmonic_linewidth_percent_of_frequency": 1.9, "cubic_forces_at_classical_thermal_displacements_percent_of_harmonic": 23, "four_phonon_percent_of_heat_carrying_phonons_scattering": 15, "tunnelling_percent_of_conductivity": 1}, "ground_state": {"method": "r²SCAN+rVV10", "program": "dft", "energy_above_hull_meV_per_atom": 36, "magnetic_order": "none"}, "notes_on_the_results": {"notes": ["The direction of the lowest principal value lies 13° from the normal to b and c.", "In r²SCAN+rVV10 the crystal has no gap, or one of under 0.1 eV. Heat that electrons carry, which is most of a good metal's, is left out, and so is their scattering of phonons. In our test, InAs, InSb and black phosphorus, whose calculated gaps are under 0.1 eV, came within 13% of their measured conductivities. Cu, TiC and θ-TaN came within 15% of the lattice's part in published calculations that have that scattering, but W was 4 times as high. Al was about 2 to 3.5 times as high as published even without it. TiN, HfN, TaC and NbC, which were checked for their high values, were 4 to 9 times as high as published lattice parts.", "The conductivity would be 18% higher without four-phonon scattering, and 1% lower in the relaxation-time approximation.", "Our own correction for the longest sound waves, which phono3py's mesh samples poorly, gives 14% of the conductivity.", "The grains' walls are taken to scatter every phonon. The conductivity in grains includes 0.11 W/(m K) of tunnelling, which was calculated again with the walls' scattering added to the modes' widths. The values by axis within one grain include tunnelling.", "By the fitted force constants, the lowest optical mode at Γ is 54 cm⁻¹, with 31% of its kinetic energy on Te, 27% on Cu, 16% on Se, 15% on Sn and 11% on Zn; and the lowest mode of the waves that double the cell, at q = (1/2, 1/2, 1/2), is 39 cm⁻¹, with 36% of its kinetic energy on Te, 25% on Cu, 18% on Se and 15% on Sn. Under 40 cm⁻¹ the fit can be off by tens of cm⁻¹, and can hide a weak instability. A mode can be low because its atoms are heavy, so these shares needn't show which atom is held most loosely.", "A separate calculation of its harmonic spectrum, by frozen waves, found no imaginary mode at its own wavevectors."]}, "run_times": {"this_property": ["Drawing of randomly displaced supercells: 1 s on 4 vCPUs (Intel Xeon).", "r²SCAN+rVV10 single point, 182 runs: from 14 s (32 atoms, 25 k-points) to 55 s (40 atoms, 4×4×4 k-mesh) on 16 vCPUs (AMD EPYC), summing to 86 min.", "phono3py and FourPhonon, phonon Boltzmann transport with three-phonon scattering and randomly sampled four-phonon processes, after a fit of force constants to given forces (8 atoms, 1,210 three-phonon q-points): 5.2 min on 16 vCPUs (AMD EPYC).", "Together these used 24 vCPU-hours."]}}